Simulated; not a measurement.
{"formula": "MgTa2Ir3Sb3", "space_group": "Cc", "property": "self-trapping of a carrier as a small polaron", "of": {"carrier": "hole"}, "method": {"name": "r²SCAN supercell at one k-point, searched from several distortions in PBEsol, with the carrier's self-interaction avoided by taking its energy from an orbital of the distorted, neutral cell and its forces from a run with a twentieth of it", "program": "VASP 6.6.1, with our DFT code for the permittivities", "known_error": "In 34 cases in oxides and halides, of which only three were free holes, it agreed with measurement on whether a carrier traps itself."}, "notes": ["Only a few of the crystal's bonds and sites were distorted, so a trap elsewhere isn't ruled out.", "The values leave out spin–orbit coupling."], "caution": "The crystal's structure or ground state is in some doubt; see the notes after the results.", "values": {"trapping_energy_eV": 0.0}, "structure": {"cell": {"a": 7.608, "b": 13.17, "c": 7.614, "beta": 109.51}, "sites": [["Mg", "4a", 0, 0.0856, 0], ["Ta", "4a", 0.0027, 0.2517, 0.5052], ["Ta", "4a", 0.0048, 0.4168, 0.0051], ["Ir", "4a", 0.3644, 0.4065, 0.1145], ["Ir", "4a", 0.3721, 0.2402, 0.6373], ["Ir", "4a", 0.3969, 0.0833, 0.1368], ["Sb", "4a", 0.2417, 0.0774, 0.7565], ["Sb", "4a", 0.2508, 0.2468, 0.2578], ["Sb", "4a", 0.2662, 0.4198, 0.7488]], "relaxed_in": "r²SCAN", "starting_structure": "a calculated one from the Open Quantum Materials Database"}, "ground_state": {"method": "r²SCAN", "program": "our DFT code", "energy_above_hull_meV_per_atom": 0, "magnetic_order": "none"}, "notes_on_the_results": {"notes": ["The supercell has 54 atoms, and its images lie 9.8 Å apart. In that cell, at one mean-value k-point, away from Γ, VASP relaxed three starting distortions with PBEsol, in which none bound the hole, and then the likeliest of them with r²SCAN. In r²SCAN, at that k-point, the undistorted cell's highest filled orbital is 49% on Ir, 38% on Ta and 12% on Sb, counting only what lies within spheres about the atoms.", "No self-trapped hole was found. From the likeliest starting structure it spread too far to count as localised in both functionals, even when the forces that it exerts on the atoms were artificially increased. So the trapping energy is given as 0. A large polaron, wider than the cell, isn't ruled out.", "A starting distortion around a single atom was calculated for Ir and Ta, and for no other element. A lower state may have been missed, since the starting structures covered one of the three sites of Ir and none of the three sites of Sb. Much of the valence-band top lies on Ir.", "The remaining notes are on the crystal's structure and ground state.", "Without spin–orbit coupling, a narrow gap in r²SCAN of a compound of Sb, Te, Hg or Tl can be too wide as well as too narrow."]}, "run_times": {"this_property": ["Our DFT code, r²SCAN single point (18 atoms, 3×3×3 k-mesh): 22 s on 4 vCPUs (Intel Xeon).", "Our DFT code, r²SCAN DFPT Γ-point phonons, permittivity and Born charges with their ground state (18 atoms, 4×4×4 k-mesh, further k-points of its own for the field's response): 5.5 min on 16 vCPUs (Intel Xeon)."]}}